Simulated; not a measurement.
{"step": "SiF2N(CH3)2* → SiFN(CH3)2* + F*", "face": "Ti₅Si₃(0001)", "about": "Part of a network of reactions for the thermal atomic layer deposition of Ti5Si3 on itself. The slab was cut from the crystal at rev-vdW-DF2's lattice (a = 7.444, c = 5.105 Å), and is 7.7 Å thick, with its lowest 53% of atoms held and Si and Ti outermost. In rev-vdW-DF2 it had the lowest surface energy of 13 endings of 3 low-index faces that aren't polar, each in its smallest cell, at chemical potentials midway between those of the film's equilibria with its two neighbouring solids. It's a magnet in rev-vdW-DF2, with up to 0.3 μB on an atom, and the learned potentials that proposed its structures take no spin. In rev-vdW-DF2's tests of this slab with Cl, CO and an adatom, a finer k-mesh than the energies' moved an energy of adsorption by up to 0.005 eV (0.2%), and more held layers by 0.08 eV (3.8%), where the percentages are of those energies' mean size. The moments lie in the slab's held underside, and the calculated crystal has none. They vary by a few μB a cell with the method and the k-mesh, at little cost in energy. r²SCAN+rVV10 would make the clean slab a stronger magnet, and 10 meV an atom lower than without spin, but that state isn't used.", "method": "Plane-wave PAW DFT in our DFT code. rev-vdW-DF2 made the structures and vibrations, from starts that learned potentials proposed, and r²SCAN+rVV10, optB88-vdW and RPBE are single points on those structures. optB88-vdW is close kin to rev-vdW-DF2, so their agreement shows little, and RPBE has no dispersion, so it binds large fragments too weakly. A star marks what is adsorbed. Each fragment is alone in its cell on a clean face, where a film that grows is crowded and rough. Energies are electronic, with no zero-point energy unless they say so. The slab is Ti54Si36, with its lowest 48 atoms held, in a cell of 1.44 nm² by 27.5 Å, with a dipole correction. Its k-mesh is 2×2 shifted for structures and 3×3 shifted for energies, which are extrapolated from a Gaussian smearing of 0.2 eV. Each energy had a search for lower electronic states. rev-vdW-DF2's also tested for a magnet, and the other methods have spin only where it found one. Wavenumbers are with the slab held still, so by the reduced mass the stretch of a bond to one of its atoms is too low, by up to about half where that atom is much the lighter. Reactants and products are each at their lowest found, and apart, from runs that aren't among those timed here. Atoms count as bonded within 1.22 times the sum of their covalent radii plus 0.1 Å, and hollows of different stacking aren't told apart.", "search": "The learned potential PET-MAD began 18 scans and 40 guesses with the bonds half made, and refined the lowest, which it also tried at 24 other places. Another learned potential climbed from 32 copies of the lowest tops. DFT tried 2 of the lowest paths, and a lower one may exist. Moves between sites and conformers are taken to be faster than the step. One calculator jumped between all these structures, which is the likely cause of any warning on its trajectory's energy.", "known_errors": ["Against 15 barriers of small molecules on Ru, Rh, Ir and NiAl, derived from measurements (three are those of functionals that match molecular beams, one of them RPBE), the mean absolute error was 0.41 eV (46% of the mean size) in rev-vdW-DF2, 0.50 (55%) in r²SCAN+rVV10, 0.35 (39%) in optB88-vdW and 0.16 (18%) in RPBE. On average rev-vdW-DF2 put the 7 from the gas 0.56 eV (77%) too low, the 5 splittings on the surface 0.29 eV (31%) too low and the 3 recombinations 0.28 eV (22%) too high. In rev-vdW-DF2, 29 differences between them of over 0.2 eV (0.87 on average) were 58% off, and 86% had the right sign. So rev-vdW-DF2 missed our pass mark (0.2 eV and 25%, with differences under 50% off and 85% right in sign). RPBE met it. Trends between faces are barely tested. No measured case had a halogen, a precursor or a large ligand, or was on Mo or a silicide.", "A random 162 steps were searched again on PET-MAD alone, about three times as hard and from another seed. In rev-vdW-DF2 its top was over 0.1 eV lower (about 14% of a typical barrier) in 24, and that much higher in 11. Only 10 of the lower ones were converged saddles that lead to the products, and those were at most 0.5 eV lower.", "As a test of the program alone, VASP made r²SCAN+rVV10 single points on the same structures for 1099 steps of smaller fragments without spin. Its barriers differed from our DFT code's by a mean 0.004 eV (0.6% of their mean size), and by at most 0.03."], "outcome": "The top is a saddle that was converged on DFT's forces, with a negative curvature along its mode. DFT relaxations from its two sides gave the structures before and after it. Those could stop at 0.05 eV/Å, so either may be a shelf and no true minimum.", "top_above_the_reactants_eV": {"rev-vdW-DF2": 0.55, "r²SCAN+rVV10": 0.69, "optB88-vdW": 0.56, "RPBE": 0.57, "range": "0.14 eV, 24% of their mean size (0.14 eV without RPBE)"}, "reaction_energy_eV": {"rev-vdW-DF2": -0.95, "r²SCAN+rVV10": -0.91, "optB88-vdW": -0.93, "RPBE": -0.63, "range": "0.32 eV, 37% of their mean size (0.04 eV without RPBE)", "signs": "agree"}, "rates": {"about": "By transition-state theory, at kT/h over the highest in free energy of the top and the two sides, with no tunnelling, diffusion or count of equivalent paths. Where two fragments meet, a constant is per site, and is to be multiplied by both coverages. The adsorbate's atoms vibrate harmonically on a rigid slab, with imaginary modes and those under 50 cm⁻¹ raised to that, which understates the entropy of what is loosely bound.", "°C": [200, 300, 400], "forward": {"rev-vdW-DF2_zero_point_change_to_the_top_eV": -0.03, "rev-vdW-DF2_prefactor_over_the_top_at_300_°C_per_s": "4.9e+12", "log10_rate_constant_per_s": {"rev-vdW-DF2": [7.1, 8.1, 8.8], "r²SCAN+rVV10": [5.6, 6.9, 7.8], "optB88-vdW": [7.0, 8.0, 8.7], "RPBE": [6.9, 7.9, 8.7], "range": [1.5, 1.2, 1.0], "range_without_RPBE": [1.5, 1.2, 1.0]}}, "backward": {"rev-vdW-DF2_zero_point_change_to_the_top_eV": -0.01, "rev-vdW-DF2_prefactor_over_the_top_at_300_°C_per_s": "2.1e+13", "log10_rate_constant_per_s": {"rev-vdW-DF2": [-2.6, 0.2, 2.2], "r²SCAN+rVV10": [-3.7, -0.7, 1.4], "optB88-vdW": [-2.5, 0.3, 2.3], "RPBE": [0.6, 2.8, 4.4], "range": [4.3, 3.5, 3.0], "range_without_RPBE": [1.2, 1.0, 0.9]}}}, "in_rev-vdW-DF2": {"apart": {"SiF2N(CH3)2*": "N to 1 Ti; Si to 3 Ti; F to 1 Ti", "SiFN(CH3)2*": "N to 1 Ti; Si to 3 Ti; F to 1 Ti", "F*": "F to 3 Ti"}, "along_the_path": {"before": {"eV_against_the_top_on_the_structures_mesh": -0.55, "parting_Si10–F11_Å": 1.69, "bonded": "N to 1 Ti; Si to 3 Ti; F to 1 Ti"}, "top": {"eV_against_the_top_on_the_structures_mesh": 0.0, "parting_Si10–F11_Å": 2.57, "bonded": "N to 1 Ti; Si to 3 Ti; F to 1 Ti"}, "after": {"eV_against_the_top_on_the_structures_mesh": 0.0, "parting_Si10–F11_Å": 2.73, "bonded": "N to 1 Ti; Si to 3 Ti; F to 1 Ti"}}, "at_the_top": {"bonds_to_the_slab_Å": {"N5–Ti(s)": [2.23], "Si10–Ti(s)": [2.45, 2.72, 2.9], "F11–Ti(s)": [1.83]}, "own_bonds_Å": {"C1–N5": 1.49, "N5–C6": 1.49, "N5–Si10": 1.83, "Si10–F12": 1.62}, "bader_charge_e": -1.11, "bader_charges_e": {"C1": 0.29, "N5": -1.41, "C6": 0.29, "Si10": 1.15, "F11": -0.68, "F12": -0.85}, "work_function_eV": {"clean": 4.54, "with_it": 4.6}, "d_band_centre_of_the_bonded_atoms_when_clean_eV": 0.95, "moment_of_the_cell_μB": {"clean": 2.07, "with_it": 1.11}, "largest_move_of_a_slab_atom_Å": 0.37, "wavenumbers_cm-1": "46i 80 94 99 142 153 167 178 206 213 222 277 315 400 485 520 564 800 889 996 1076 1084 1133 1204 1386 1414 1419 1432 1439 1450 2913 2923 2975 2983 3015 3054", "structure_Å": "C1 0.00 0.00 2.96; H2 1.07 0.27 2.89; H3 -0.14 -1.01 2.56; H4 -0.31 0.01 4.02; N5 -0.80 0.99 2.19; C6 -0.67 2.30 2.90; H7 -1.30 3.06 2.43; H8 -0.96 2.19 3.96; H9 0.38 2.64 2.84; Si10 -2.54 0.53 1.84; F11 -2.19 -2.01 1.98; F12 -3.10 0.26 3.34; Ti(s) -0.61 0.96 -0.03; Ti(s) -2.28 -1.82 0.16; Ti(s) -3.81 0.89 -0.23"}}, "doubts": ["Some of these results are doubtful; see the notes after them."], "notes_on_the_results": {"doubts": ["SiF2N(CH3)2* has no spin in r²SCAN+rVV10, which would make the slab a stronger magnet. Its energy includes rev-vdW-DF2's change with spin less the clean slab's, of -0.02 eV.", "SiF2N(CH3)2* had the program's warning on its electronic state: unconfirmed state.", "SiFN(CH3)2* has no spin in r²SCAN+rVV10, which would make the slab a stronger magnet. Its energy includes rev-vdW-DF2's change with spin less the clean slab's, of -0.01 eV.", "SiFN(CH3)2* had the program's warning on its electronic state: unconfirmed state.", "F* has no spin in r²SCAN+rVV10, which would make the slab a stronger magnet. Its energy includes rev-vdW-DF2's change with spin less the clean slab's, of -0.04 eV.", "F* had the program's warning on its electronic state: changed order, unconfirmed state.", "The top has no spin in r²SCAN+rVV10, which would make the slab a stronger magnet. Its energy includes rev-vdW-DF2's change with spin less the clean slab's, of -0.01 eV.", "The top had the program's warning on its electronic state: unconfirmed state."]}, "run_times": ["a search for a fragment's poses with the learned potential PET-MAD (102 atoms): 988 s on 16 vCPUs (AMD EPYC).", "a search for a step's saddles with the learned potential PET-MAD (102 atoms): 895 s on 16 vCPUs (AMD EPYC).", "rev-vdW-DF2 search for a saddle and its ends in our DFT code, with the learned potential PET-MAD choosing the steps, 2 runs (102 atoms): 1,493 to 2,283 s each on 16 vCPUs (Intel Xeon).", "rev-vdW-DF2 relaxation of a slab in our DFT code (90 atoms): 360 s on 16 vCPUs (AMD EPYC).", "rev-vdW-DF2 single point on a slab in our DFT code, with a search for lower electronic states, 4 runs (90 to 102 atoms): 63 to 3,225 s each on 16 vCPUs (AMD EPYC).", "r²SCAN+rVV10 single point on a slab in our DFT code, with a search for lower electronic states, 2 runs (90 to 102 atoms): 168 to 695 s each on 16 vCPUs (AMD EPYC, Intel Xeon).", "optB88-vdW single point on a slab in our DFT code, with a search for lower electronic states (90 atoms): 2,312 s on 16 vCPUs (Intel Xeon).", "RPBE single point on a slab in our DFT code, with a search for lower electronic states (90 atoms): 973 s on 16 vCPUs (AMD EPYC).", "searches for saddles and their ends with a learned potential, and not DFT (102 atoms): 21 s on one shared H100.", "rev-vdW-DF2 single point on a slab in our DFT code, with a search for lower electronic states (102 atoms): 1,852 s on 32 vCPUs (Intel Xeon).", "optB88-vdW single point on a slab in our DFT code, with a search for lower electronic states (102 atoms): 658 s on 32 vCPUs (AMD EPYC).", "RPBE single point on a slab in our DFT code, with a search for lower electronic states (102 atoms): 540 s on 32 vCPUs (AMD EPYC).", "rev-vdW-DF2 force constants of an adsorbate by finite differences in our DFT code, 2 runs (102 atoms): 1,909 to 5,828 s each on 16 vCPUs (AMD EPYC, Intel Xeon)."]}